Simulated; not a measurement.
{"formula": "Cu3VS4", "space_group": "P-43m", "property": "point defect", "of": {"defect": "N on S's site"}, "method": {"name": "r²SCAN supercell at one k-point, searched from several starting structures in PBEsol, corrected for its size, and set against HSE06's band edges", "program": "VASP 6.6.1, with our DFT code for the band edges and the permittivity, and pydefect 0.10.1 for the correction", "known_error": "Twenty-four acceptors' levels were 0.26 eV from measured ones on average, and mostly too deep; formation energies were 0.5 eV off for Schottky and Frenkel pairs, nearly all in halides, and a like calculation of neutral oxygen vacancies was 0.8 eV off."}, "notes": ["Charges from +1 to −1 were calculated, in a supercell of 64 atoms whose images lie 10.8 Å apart. There, at one mean-value k-point, away from Γ, VASP relaxed seven defect structures with PBEsol, and then, with r²SCAN, the best at each charge that the defect held. A relaxation stops, often at its first step in the second functional, once it is predicted to gain under 4 meV more in the first or 8 meV in the second, and that gain is counted. One that runs out of steps may have up to 50 meV left. The size correction (after Kumagai and Oba) uses a static permittivity of 7.2.", "N₂ is taken as no richer than at 1000 K and 1 bar, and all else is at 0 K.", "The remaining notes are on the crystal's structure and ground state.", "r²SCAN puts Cu's and Ag's filled d levels too high, so such a compound's gap is typically 0.6 to 1.1 eV too narrow, and can close."], "caution": "Some of these results are doubtful; see the notes after them.", "values": {"host_band_gap_eV": 2.04, "stable_charges": [0, -1], "further_charges_may_be_stable": true, "transition_levels": [{"charges": "0/-1", "above_valence_band_eV": 0.91, "below_conduction_band_eV": 1.13}], "formation_energy_with_fermi_level_at_valence_band_top_eV": {"0": 2.25, "-1": 3.16}, "formation_energy_with_fermi_level_in_mid_gap_eV": 2.14, "growth_for_these_energies": {"favours_the_defect": "most", "chemical_potentials_from_elements_at_0_K_eV": {"N": -1.03, "S": -1.01}, "in_equilibrium_with": ["elemental Cu", "N₂ gas at 1000 K and 1 bar", "solid V₃S₄ from the Materials Project"]}, "unpaired_electrons": {"0": 1, "-1": 0}}, "structure": {"cell": {"a": 5.375}, "sites": [["Cu", "3c", 0, 0.5, 0.5], ["V", "1b", 0.5, 0.5, 0.5], ["S", "4e", 0.2632, 0.2632, 0.2632]], "relaxed_in": "r²SCAN", "starting_structure": "a measured one from the Crystallography Open Database"}, "ground_state": {"method": "r²SCAN", "program": "our DFT code", "energy_above_hull_meV_per_atom": 0, "magnetic_order": "none"}, "notes_on_the_results": {"notes": ["Aligned by the mean electrostatic potential, HSE06's valence-band top lies 0.58 eV below r²SCAN's, and its conduction-band bottom 0.26 eV above r²SCAN's, whose gap is 1.19 eV with the supercell's settings. Unless it is said below, a deep level stays put while those edges move, so its depth changes by that edge's shift.", "It isn't clear whether one of its orbitals shifts with a band edge from r²SCAN to HSE06, which leaves its donor level (between 1.68 and 2.03 eV below the conduction-band bottom) unsettled.", "At a charge of −1, it has 1 V at 1.75 Å and 3 Cu at 2.03 Å, where S had 1 V at 2.20 Å and 3 Cu at 2.29 Å, and lies 0.5 Å off the site. At a charge of 0, with one unpaired electron and 45% of the atoms' spin on three Cu, one S and one N, it has 1 V at 1.74 Å and 3 Cu at 2.02 Å, where S had 1 V at 2.20 Å and 3 Cu at 2.29 Å, and lies 0.5 Å off the site.", "The following capture's numbers are only for information, and aren't settled, since its level may in truth be shallow. At a charge of 0 the defect can capture an electron from the conduction-band bottom, which frees 1.13 eV. The atoms then move, by 0.8 amu^½ Å in mass-weighted distance, and give 0.04 eV to phonons, so the emission peaks at 1.09 eV. They relax too little within the cell for the phonons' energy to be told from noise, but by a classical estimate the band is 0.10 eV wide at half its height at 300 K. As it came, that energy is 43 meV, for a Huang–Rhys factor of 0.8, which is only for information. The two states' parabolas cross 8.3 eV up, which is the classical barrier to capture without light. Any error in HSE06's gap passes into these energies.", "These further numbers aren't settled. At a charge of 0 the search for a trapped hole found one that is bound by 0.67 eV, but only 21% of it lies on its leading atom. The distortion that traps the hole costs 0.05 eV, so that its light would peak at 1.32 eV.", "These numbers aren't settled, and are only for information. With the Fermi level at the valence-band top, the formation energy came out at 2.48 eV at a charge of +1.", "The depth of the level (0/−1) is nearly all the valence-band top's move to HSE06's and the size correction, so it may in truth be shallow. Only the nearest neighbours are listed, so longer bonds may be left out."]}, "run_times": {"this_property": ["Our DFT code, r²SCAN single point (8 atoms, 54 k-points): 7 s on 4 vCPUs (AMD EPYC).", "Our DFT code, HSE06 single point with band energies (8 atoms, 5×5×5 k-mesh, bands at 4 k-points): 64 s on 16 vCPUs (AMD EPYC).", "Our DFT code, r²SCAN single point with band energies (8 atoms, 128 k-points, bands at 4 k-points): 7 s on 4 vCPUs (AMD EPYC).", "Our DFT code, r²SCAN DFPT Γ-point phonons, permittivity and Born charges with their ground state (8 atoms, 5×5×5 k-mesh, further k-points of its own for the field's response): 19 s on 16 vCPUs (AMD EPYC).", "pydefect, finite-size charge corrections, 14 runs: 2 to 3 s each on 4 vCPUs, summing to 31 s.", "Its runs, timed or not, include those on the perfect crystal, and any on an element, but not those behind its hull of competing phases."]}}